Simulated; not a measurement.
{"material": "BePd on 6H-SiC(0001)", "family": "contacts to silicon carbide", "design": {"semiconductor": "6H-SiC", "face": "(0001)", "contact": "BePd"}, "name": "BePd on 6H-SiC(0001)", "semiconductor": "6H-SiC", "semiconductor_face": "(0001)", "contact": "BePd", "contact_structure": "relaxed from COD 9008808", "contact_space_group": "Pm-3m", "spin": "none, so any magnetic order is left out", "terminating_element": null, "segregated_element": null, "method": "Periodic cells of alternating semiconductor and contact, each with two interfaces and its own orientation of the contact, which takes the strain. The learned potential PET-MAD chose each cell's endings and arrangement. Our DFT code then relaxed all but the semiconductor's middle in r²SCAN (PAW, 480 eV). A barrier joins r²SCAN's Fermi level to the bulk's HSE06 band edges through the electrostatic potential in that middle, with spin–orbit coupling in the valence edge. It is the named face's, and the interface energy is the mean of that face's and the opposite one's. The interface energy is against the bulk semiconductor and the strained contact, whose strain energy is the learned potential's, at the chemical potentials given, which are in the middle of any range that is left free, and against the pure element for any added atoms. That with no reservoir has each cell at the potentials that favour it least, of those that the two crystals allow. A relaxation has settled once its forces are under 0.12 eV/Å and the next step promises under 0.03 eV, or once they are under 0.35 eV/Å and two steps have gained under 0.03 eV.", "check_against_measurements": {"summary": "This method failed its comparison with measurements on such contacts. Against 8 published barriers of cleanly laid or reacted contacts on bare 6H-SiC, it was 0.39 eV off (root mean square), and 0.18 eV too high on average. Seven more, on oxygen-covered 3C-SiC, were 0.71 eV too low. Over all 15, the difference between two contacts was 0.51 eV off, which is worse than the 0.41 eV of predicting none, and had the right sign in only 12 of 23 pairs that differ by 0.2 eV or more. Most compounds, and interface energies, are unchecked. The calculated gaps are 0.11 to 0.14 eV under the measured ones in Hara's thesis (Kyoto University). So these values are this method's, and aren't known to be a real contact's.", "properties": {}}, "notes": ["on this polar face the barrier is rough, as the potential's slope in the semiconductor's middle is followed in a straight line to the face", "every interface is clean and at 0 K; the search lets the outer 3 to 4 Å of each crystal mix, which for a reactive metal can take up most or all of the contact, as that may be only 11 Å thick", "the search is short and can miss the lowest arrangement, and the barriers have no image lowering or band bending", "the k-mesh is shifted to leave out the zone's centre, so states at a band's very edge aren't sampled; a negative barrier means that the Fermi level lies in the band, and its size is rough", "VASP supplied the band edges' small steps from the k-mesh to the true extrema, and the spin–orbit shift", "the search could add or remove outer atoms, so the element that meets the contact needn't be the one that usually ends this face"], "electron_barrier_eV": 1.37, "hole_barrier_eV": 1.54, "hse06_band_gap_eV": 2.91, "interface_energy_J_per_m2": 1.63, "interface_energy_with_no_reservoir_J_per_m2": 2.21, "values_are": "means over the cells", "cells_without_a_result": 0, "barrier_standard_error_eV": 0.14, "barrier_standard_error_is": "from the 0.27 eV by which such a contact's cells usually scatter", "chemical_potentials_against_the_elements_eV": {"Si": -0.36, "C": -0.36, "Be": -0.58, "Pd": -0.58}, "cells": [{"contact_face": "(100)", "contact_strains_percent": [-1.6, -5.3], "area_angstrom2": 73.8, "formula": "C72Be40Pd49Si81", "electron_barrier_eV": 1.58, "hole_barrier_eV": 1.33, "interface_energy_J_per_m2": 1.39, "rough_electron_barrier_at_the_opposite_face_eV": 1.02, "k_mesh": [6, 2, 1], "largest_force_eV_per_angstrom": 0.071, "relaxation_settled": true, "thickest_mixed_layer_angstrom": 0.0, "contact_atoms": 89, "contact_atoms_over_3.6_angstrom_from_the_semiconductors": 62, "structure_from_the_learned_potential": {"lattice_angstrom": [[0.0, 5.329, 0.0], [-13.845, -2.664, 0.0], [-1.419, 1.761, 35.869]], "species": ["Pd", "Pd", "Pd", "Pd", "Pd", "Pd", "Pd", "Pd", "Pd", "Pd", "Be", "Be", "Be", "Be", "Be", "Be", "Be", "Be", "Be", "Be", "Pd", "Pd", "Pd", "Pd", "Pd", "Pd", "Pd", "Pd", "Pd", "Si", "Si", "Si", "Si", "Si", "Si", "Si", "Si", "Si", "C", "C", "C", "C", "C", "C", "C", "C", "C", "Si", "Si", "Si", "Si", "Si", "Si", "Si", "Si", "Si", "C", "C", "C", "C", "C", "C", "C", "C", "C", "Si", "Si", "Si", "Si", "Si", "Si", "Si", "Si", "Si", "C", "C", "C", "C", "C", "C", "C", "C", "C", "Si", "Si", "Si", "Si", "Si", "Si", "Si", "Si", "Si", "C", "C", "C", "C", "C", "C", "C", "C", "C", "Si", "Si", "Si", "Si", "Si", "Si", "Si", "Si", "Si", "C", "C", "C", "C", "C", "C", "C", "C", "C", "Si", "Si", "Si", "Si", "Si", "Si", "Si", "Si", "Si", "C", "C", "C", "C", "C", "C", "C", "C", "C", "Si", "Si", "Si", "Si", "Si", "Si", "Si", "Si", "Si", "C", "C", "C", "C", "C", "C", "C", "C", "C", "Si", "Si", "Si", "Si", "Si", "Si", "Si", "Si", "Si", "C", "C", "C", "C", "C", "C", "C", "C", "C", "Si", "Si", "Si", "Si", "Si", "Si", "Si", "Si", "Si", "Pd", "Pd", "Pd", "Pd", "Pd", "Pd", "Pd", "Pd", "Pd", "Pd", "Be", "Be", "Be", "Be", "Be", "Be", "Be", "Be", "Be", "Be", "Pd", "Pd", "Pd", "Pd", "Pd", "Pd", "Pd", "Pd", "Pd", "Pd", "Be", "Be", "Be", "Be", "Be", "Be", "Be", "Be", "Be", "Be", "Pd", "Pd", "Pd", "Pd", "Pd", "Pd", "Pd", "Pd", "Pd", "Pd", "Be", "Be", "Be", "Be", "Be", "Be", "Be", "Be", "Be", "Be"], "cartesian_positions_angstrom": [[-2.69, 0.004, -14.449], [-8.08, 2.668, -14.447], [-10.903, 2.69, -14.35], [-13.712, 2.69, -14.353], [-5.436, 0.028, -14.462], [-5.335, 2.692, -14.459], [-8.152, 0.019, -14.364], [-2.62, 2.683, -14.361], [-13.697, 0.02, -14.058], [-10.918, 0.02, -14.049], [-6.671, 3.973, -13.087], [-4.104, 1.305, -13.087], [-9.405, -1.473, -13.028], [-1.365, 1.192, -13.03], [-9.32, 1.447, -12.97], [-1.45, 4.111, -12.972], [-12.311, 1.567, -12.956], [-4.076, 4.096, -12.92], [-6.697, 1.428, -12.917], [-12.311, -1.464, -12.769], [-10.559, 2.503, -11.36], [-0.213, 5.168, -11.359], [-5.737, -0.167, -11.349], [-2.975, 0.381, -11.353], [-5.03, 2.498, -11.348], [-7.794, 3.045, -11.352], [-1.173, 2.496, -11.195], [-9.595, -0.168, -11.192], [-12.306, 0.33, -11.124], [-3.098, 2.144, -9.775], [-7.671, -0.519, -9.774], [-4.241, 4.255, -9.762], [-6.525, 1.592, -9.76], [-1.803, 4.286, -9.74], [-8.964, 1.622, -9.74], [-13.529, -1.108, -9.664], [-11.084, -1.107, -9.663], [-12.308, 2.141, -9.651], [-3.08, 1.78, -7.903], [-7.69, -0.884, -7.902], [-4.608, -0.882, -7.902], [-6.161, 1.783, -7.901], [-1.529, 4.443, -7.872], [-9.24, 1.778, -7.872], [-0.003, 1.769, -7.827], [-10.766, -0.896, -7.827], [-12.307, 1.765, -7.813], [-4.623, 2.667, -7.265], [-6.147, 0.002, -7.265], [-3.076, 0.009, -7.255], [-7.694, 2.674, -7.254], [-1.542, 2.662, -7.24], [-9.228, -0.002, -7.239], [-12.307, -0.004, -7.202], [-0.006, 5.32, -7.206], [-10.763, 2.656, -7.207], [-12.308, -0.001, -5.326], [-9.227, -0.0, -5.35], [-10.763, 2.66, -5.33], [-6.151, -0.0, -5.366], [-7.692, 2.669, -5.36], [-3.079, 0.005, -5.36], [-4.62, 2.664, -5.366], [-0.007, -0.004, -5.33], [-1.543, 2.664, -5.35], [-0.005, 1.776, -4.708], [-10.765, -0.889, -4.708], [-12.307, 1.777, -4.704], [-7.688, -0.886, -4.72], [-9.224, 1.775, -4.712], [-4.616, 4.441, -4.724], [-6.154, 1.776, -4.724], [-1.546, 4.44, -4.712], [-3.082, 1.778, -4.72], [0.0, 1.776, -2.831], [-10.768, -0.888, -2.831], [-12.307, 1.776, -2.831], [-7.692, -0.888, -2.831], [-9.23, 1.776, -2.831], [-4.615, 4.441, -2.831], [-6.153, 1.776, -2.831], [-1.538, 4.441, -2.831], [-3.077, 1.776, -2.831], [-1.538, 0.888, -2.204], [-12.307, -1.776, -2.204], [0.0, 3.553, -2.204], [-9.23, -1.776, -2.204], [-10.768, 0.888, -2.204], [-6.153, 3.553, -2.204], [-7.692, 0.888, -2.204], [-3.077, 3.553, -2.204], [-4.615, 0.888, -2.204], [-1.538, 0.888, -0.317], [-12.307, -1.776, -0.317], [0.0, 3.553, -0.317], [-9.23, -1.776, -0.317], [-10.768, 0.888, -0.317], [-6.153, 3.553, -0.317], [-7.692, 0.888, -0.317], [-3.077, 3.553, -0.317], [-4.615, 0.888, -0.317], [-12.307, 0.0, 0.314], [-9.23, 0.0, 0.314], [-10.768, 2.664, 0.314], [-6.153, 0.0, 0.314], [-7.692, 2.664, 0.314], [-3.077, 0.0, 0.314], [-4.615, 2.664, 0.314], [0.0, 0.0, 0.314], [-1.538, 2.664, 0.314], [-12.307, 0.0, 2.206], [-9.23, 0.0, 2.206], [-10.768, 2.664, 2.206], [-6.153, 0.0, 2.206], [-7.692, 2.664, 2.206], [-3.077, 0.0, 2.206], [-4.615, 2.664, 2.206], [0.0, 0.0, 2.206], [-1.538, 2.664, 2.206], [-1.538, 0.888, 2.831], [-12.307, -1.776, 2.831], [0.0, 3.553, 2.831], [-9.23, -1.776, 2.831], [-10.768, 0.888, 2.831], [-6.153, 3.553, 2.831], [-7.692, 0.888, 2.831], [-3.077, 3.553, 2.831], [-4.615, 0.888, 2.831], [-1.538, 0.889, 4.72], [-12.307, -1.776, 4.72], [-0.0, 3.554, 4.719], [-9.23, -1.776, 4.721], [-10.768, 0.889, 4.719], [-6.153, 3.553, 4.722], [-7.692, 0.889, 4.721], [-3.077, 3.553, 4.72], [-4.615, 0.889, 4.722], [-0.0, 1.778, 5.345], [-10.768, -0.887, 5.346], [-12.307, 1.776, 5.344], [-7.692, -0.888, 5.348], [-9.23, 1.776, 5.346], [-4.615, 4.441, 5.348], [-6.153, 1.777, 5.349], [-1.539, 4.441, 5.346], [-3.077, 1.778, 5.348], [-12.306, 1.775, 7.234], [-1.538, 4.441, 7.236], [-9.23, 1.776, 7.238], [-13.846, -0.886, 7.237], [-10.767, -0.885, 7.238], [-3.078, 1.778, 7.241], [-4.615, 4.441, 7.242], [-7.69, -0.887, 7.24], [-6.154, 1.777, 7.242], [-10.769, 2.667, 7.856], [-13.844, 2.666, 7.854], [-3.075, 0.002, 7.862], [-7.694, 2.666, 7.865], [-12.306, -0.001, 7.862], [-9.229, -0.001, 7.867], [-1.538, 2.664, 7.865], [-6.152, 0.001, 7.869], [-4.616, 2.664, 7.87], [-13.843, 2.665, 9.751], [-10.776, 2.665, 9.754], [-3.068, -0.001, 9.764], [-7.704, 2.664, 9.769], [-6.146, -0.004, 9.778], [-12.306, -0.003, 9.772], [-9.227, -0.004, 9.778], [-1.543, 2.66, 9.776], [-4.624, 2.66, 9.782], [-12.309, 1.781, 10.396], [-9.245, 1.779, 10.405], [-1.528, 4.444, 10.401], [-4.601, 4.44, 10.418], [-6.169, 1.773, 10.424], [-7.687, -0.897, 10.438], [-3.079, 1.764, 10.438], [-10.77, -0.904, 10.44], [-13.843, -0.904, 10.437], [-12.349, -0.896, 12.582], [-1.233, 1.774, 12.616], [-9.62, -0.891, 12.646], [-3.966, 1.777, 12.712], [-6.877, -0.889, 12.733], [-6.732, 1.776, 12.766], [-4.1, 4.442, 12.771], [-9.533, 1.774, 12.781], [-1.301, 4.439, 12.78], [-12.341, 1.77, 12.782], [-13.728, -2.156, 14.085], [-10.968, 3.166, 14.095], [-13.729, 0.393, 14.094], [-10.966, 0.399, 14.104], [-2.641, 0.484, 14.124], [-2.643, 3.084, 14.129], [-8.197, 3.136, 14.138], [-8.195, 0.429, 14.142], [-5.414, 0.454, 14.154], [-5.414, 3.112, 14.154], [-12.353, 1.783, 15.602], [-12.35, -0.882, 15.636], [-1.245, 4.448, 15.61], [-9.604, 1.783, 15.619], [-1.26, 1.783, 15.644], [-9.583, -0.882, 15.636], [-4.003, 4.448, 15.633], [-6.823, 1.783, 15.633], [-6.791, -0.882, 15.635], [-4.032, 1.783, 15.647], [-2.602, 0.458, 17.099], [-5.393, 0.452, 17.08], [-8.224, 0.448, 17.075], [-11.005, 0.442, 17.091], [-13.722, 0.438, 17.101], [-2.602, 3.107, 17.098], [-5.393, 3.112, 17.079], [-8.224, 3.116, 17.077], [-11.005, 3.122, 17.093], [-13.722, -2.202, 17.103], [-4.01, 1.78, 18.556], [-6.812, 1.78, 18.502], [-9.612, 1.778, 18.528], [-12.362, 1.781, 18.567], [-1.243, 4.446, 18.57], [-3.998, 4.443, 18.532], [-6.801, -0.884, 18.504], [-9.602, -0.885, 18.558], [-12.358, -0.883, 18.642], [-1.249, 1.782, 18.64], [-2.604, 0.392, 20.073], [-5.42, 0.433, 19.942], [-8.196, 0.461, 19.942], [-11.003, 0.511, 20.081], [-13.723, 0.542, 20.157], [-2.606, 3.174, 20.079], [-5.416, 3.126, 19.942], [-8.191, 3.098, 19.942], [-11.006, 3.056, 20.075], [-13.723, -2.309, 20.152]]}, "structure_relaxed_in_r2scan": {"lattice_angstrom": [[0.0, 5.329, 0.0], [-13.845, -2.664, 0.0], [-1.419, 1.76, 35.901]], "species": ["Pd", "Pd", "Pd", "Pd", "Pd", "Pd", "Pd", "Pd", "Pd", "Pd", "Be", "Be", "Be", "Be", "Be", "Be", "Be", "Be", "Be", "Be", "Pd", "Pd", "Pd", "Pd", "Pd", "Pd", "Pd", "Pd", "Pd", "Si", "Si", "Si", "Si", "Si", "Si", "Si", "Si", "Si", "C", "C", "C", "C", "C", "C", "C", "C", "C", "Si", "Si", "Si", "Si", "Si", "Si", "Si", "Si", "Si", "C", "C", "C", "C", "C", "C", "C", "C", "C", "Si", "Si", "Si", "Si", "Si", "Si", "Si", "Si", "Si", "C", "C", "C", "C", "C", "C", "C", "C", "C", "Si", "Si", "Si", "Si", "Si", "Si", "Si", "Si", "Si", "C", "C", "C", "C", "C", "C", "C", "C", "C", "Si", "Si", "Si", "Si", "Si", "Si", "Si", "Si", "Si", "C", "C", "C", "C", "C", "C", "C", "C", "C", "Si", "Si", "Si", "Si", "Si", "Si", "Si", "Si", "Si", "C", "C", "C", "C", "C", "C", "C", "C", "C", "Si", "Si", "Si", "Si", "Si", "Si", "Si", "Si", "Si", "C", "C", "C", "C", "C", "C", "C", "C", "C", "Si", "Si", "Si", "Si", "Si", "Si", "Si", "Si", "Si", "C", "C", "C", "C", "C", "C", "C", "C", "C", "Si", "Si", "Si", "Si", "Si", "Si", "Si", "Si", "Si", "Pd", "Pd", "Pd", "Pd", "Pd", "Pd", "Pd", "Pd", "Pd", "Pd", "Be", "Be", "Be", "Be", "Be", "Be", "Be", "Be", "Be", "Be", "Pd", "Pd", "Pd", "Pd", "Pd", "Pd", "Pd", "Pd", "Pd", "Pd", "Be", "Be", "Be", "Be", "Be", "Be", "Be", "Be", "Be", "Be", "Pd", "Pd", "Pd", "Pd", "Pd", "Pd", "Pd", "Pd", "Pd", "Pd", "Be", "Be", "Be", "Be", "Be", "Be", "Be", "Be", "Be", "Be"], "cartesian_positions_angstrom": [[-2.688, 0.005, -14.492], [-8.085, 2.674, -14.49], [-10.906, 2.7, -14.38], [-13.711, 2.701, -14.377], [-5.431, 0.036, -14.469], [-5.343, 2.7, -14.466], [-8.148, 0.027, -14.414], [-2.625, 2.688, -14.42], [-13.704, 0.033, -14.037], [-10.912, 0.032, -14.051], [-6.692, 3.983, -13.1], [-4.081, 1.311, -13.1], [-9.392, -1.482, -13.037], [-1.386, 1.183, -13.038], [-9.306, 1.458, -12.967], [-1.47, 4.12, -12.968], [-12.303, 1.597, -12.947], [-4.063, 4.097, -12.908], [-6.71, 1.429, -12.906], [-12.304, -1.46, -12.745], [-10.536, 2.503, -11.333], [-0.233, 5.167, -11.338], [-5.728, -0.173, -11.355], [-2.978, 0.383, -11.348], [-5.039, 2.492, -11.352], [-7.79, 3.048, -11.348], [-1.16, 2.498, -11.21], [-9.608, -0.164, -11.21], [-12.308, 0.345, -11.134], [-3.086, 2.149, -9.769], [-7.682, -0.515, -9.769], [-4.24, 4.25, -9.754], [-6.528, 1.585, -9.754], [-1.814, 4.278, -9.735], [-8.953, 1.615, -9.734], [-13.516, -1.096, -9.662], [-11.098, -1.095, -9.664], [-12.308, 2.154, -9.654], [-3.08, 1.778, -7.898], [-7.688, -0.887, -7.898], [-4.607, -0.889, -7.894], [-6.162, 1.776, -7.894], [-1.532, 4.441, -7.871], [-9.237, 1.776, -7.87], [-0.001, 1.766, -7.827], [-10.767, -0.899, -7.828], [-12.307, 1.769, -7.818], [-4.622, 2.662, -7.263], [-6.146, -0.003, -7.263], [-3.076, 0.006, -7.253], [-7.692, 2.671, -7.253], [-1.542, 2.661, -7.241], [-9.226, -0.004, -7.241], [-12.307, -0.004, -7.208], [-0.006, 5.319, -7.208], [-10.762, 2.655, -7.208], [-12.307, -0.004, -5.325], [-9.226, -0.001, -5.346], [-10.764, 2.658, -5.326], [-6.15, -0.002, -5.36], [-7.691, 2.667, -5.354], [-3.078, 0.002, -5.354], [-4.619, 2.663, -5.36], [-0.004, -0.006, -5.326], [-1.543, 2.663, -5.346], [-0.004, 1.774, -4.712], [-10.764, -0.891, -4.712], [-12.307, 1.772, -4.708], [-7.687, -0.888, -4.722], [-9.224, 1.774, -4.715], [-4.615, 4.439, -4.726], [-6.153, 1.775, -4.726], [-1.544, 4.439, -4.715], [-3.081, 1.776, -4.722], [0.0, 1.776, -2.831], [-10.768, -0.888, -2.831], [-12.307, 1.776, -2.831], [-7.692, -0.888, -2.831], [-9.23, 1.776, -2.831], [-4.615, 4.441, -2.831], [-6.153, 1.776, -2.831], [-1.538, 4.441, -2.831], [-3.077, 1.776, -2.831], [-1.538, 0.888, -2.204], [-12.307, -1.776, -2.204], [0.0, 3.553, -2.204], [-9.23, -1.776, -2.204], [-10.768, 0.888, -2.204], [-6.153, 3.553, -2.204], [-7.692, 0.888, -2.204], [-3.077, 3.553, -2.204], [-4.615, 0.888, -2.204], [-1.538, 0.888, -0.317], [-12.307, -1.776, -0.317], [0.0, 3.553, -0.317], [-9.23, -1.776, -0.317], [-10.768, 0.888, -0.317], [-6.153, 3.553, -0.317], [-7.692, 0.888, -0.317], [-3.077, 3.553, -0.317], [-4.615, 0.888, -0.317], [-12.307, 0.0, 0.314], [-9.23, 0.0, 0.314], [-10.768, 2.664, 0.314], [-6.153, 0.0, 0.314], [-7.692, 2.664, 0.314], [-3.077, 0.0, 0.314], [-4.615, 2.664, 0.314], [0.0, 0.0, 0.314], [-1.538, 2.664, 0.314], [-12.307, 0.0, 2.206], [-9.23, 0.0, 2.206], [-10.768, 2.664, 2.206], [-6.153, 0.0, 2.206], [-7.692, 2.664, 2.206], [-3.077, 0.0, 2.206], [-4.615, 2.664, 2.206], [0.0, 0.0, 2.206], [-1.538, 2.664, 2.206], [-1.538, 0.888, 2.831], [-12.307, -1.776, 2.831], [0.0, 3.553, 2.831], [-9.23, -1.776, 2.831], [-10.768, 0.888, 2.831], [-6.153, 3.553, 2.831], [-7.692, 0.888, 2.831], [-3.077, 3.553, 2.831], [-4.615, 0.888, 2.831], [-1.539, 0.888, 4.717], [-12.306, -1.777, 4.717], [-0.0, 3.552, 4.715], [-9.23, -1.777, 4.718], [-10.768, 0.888, 4.715], [-6.154, 3.552, 4.717], [-7.691, 0.888, 4.716], [-3.077, 3.552, 4.716], [-4.615, 0.888, 4.717], [-0.0, 1.776, 5.348], [-10.767, -0.888, 5.349], [-12.306, 1.774, 5.346], [-7.692, -0.888, 5.35], [-9.229, 1.774, 5.348], [-4.615, 4.44, 5.349], [-6.153, 1.776, 5.35], [-1.539, 4.439, 5.347], [-3.077, 1.777, 5.35], [-12.307, 1.772, 7.23], [-1.538, 4.438, 7.231], [-9.23, 1.773, 7.233], [-13.845, -0.889, 7.233], [-10.767, -0.888, 7.235], [-3.078, 1.776, 7.236], [-4.615, 4.439, 7.234], [-7.692, -0.888, 7.236], [-6.153, 1.776, 7.235], [-10.769, 2.663, 7.864], [-13.844, 2.662, 7.863], [-3.076, -0.001, 7.867], [-7.693, 2.664, 7.869], [-12.306, -0.004, 7.87], [-9.228, -0.002, 7.875], [-1.539, 2.662, 7.871], [-6.152, 0.0, 7.871], [-4.617, 2.664, 7.875], [-13.843, 2.664, 9.75], [-10.772, 2.664, 9.75], [-3.071, 0.001, 9.757], [-7.7, 2.667, 9.76], [-6.146, 0.004, 9.766], [-12.306, 0.002, 9.772], [-9.225, 0.002, 9.78], [-1.543, 2.666, 9.772], [-4.623, 2.668, 9.776], [-12.307, 1.786, 10.406], [-9.236, 1.785, 10.417], [-1.535, 4.448, 10.41], [-4.61, 4.445, 10.426], [-6.163, 1.776, 10.426], [-7.684, -0.895, 10.431], [-3.08, 1.766, 10.43], [-10.769, -0.906, 10.432], [-13.846, -0.905, 10.43], [-12.348, -0.898, 12.576], [-1.228, 1.77, 12.61], [-9.624, -0.896, 12.636], [-3.964, 1.771, 12.696], [-6.879, -0.895, 12.71], [-6.735, 1.769, 12.751], [-4.099, 4.44, 12.759], [-9.534, 1.773, 12.776], [-1.299, 4.434, 12.772], [-12.339, 1.766, 12.777], [-13.726, -2.143, 14.063], [-10.972, 3.179, 14.07], [-13.728, 0.381, 14.081], [-10.958, 0.389, 14.091], [-2.637, 0.493, 14.094], [-2.653, 3.078, 14.107], [-8.193, 3.143, 14.106], [-8.193, 0.419, 14.118], [-5.417, 0.453, 14.12], [-5.416, 3.11, 14.123], [-12.353, 1.786, 15.596], [-12.348, -0.877, 15.643], [-1.25, 4.451, 15.6], [-9.599, 1.787, 15.617], [-1.263, 1.788, 15.645], [-9.58, -0.882, 15.641], [-4.008, 4.453, 15.629], [-6.82, 1.785, 15.63], [-6.793, -0.88, 15.633], [-4.034, 1.784, 15.645], [-2.603, 0.446, 17.09], [-5.398, 0.452, 17.077], [-8.226, 0.456, 17.067], [-10.994, 0.459, 17.086], [-13.725, 0.458, 17.097], [-2.613, 3.122, 17.091], [-5.388, 3.118, 17.071], [-8.218, 3.111, 17.073], [-11.003, 3.107, 17.088], [-13.726, -2.216, 17.09], [-3.996, 1.782, 18.552], [-6.795, 1.783, 18.507], [-9.598, 1.786, 18.532], [-12.362, 1.782, 18.563], [-1.249, 4.446, 18.566], [-4.016, 4.451, 18.532], [-6.82, -0.882, 18.508], [-9.612, -0.881, 18.555], [-12.362, -0.88, 18.615], [-1.242, 1.784, 18.616], [-2.578, 0.385, 20.087], [-5.43, 0.431, 19.958], [-8.193, 0.469, 19.953], [-11.019, 0.526, 20.088], [-13.728, 0.56, 20.181], [-2.588, 3.188, 20.088], [-5.418, 3.131, 19.949], [-8.184, 3.095, 19.959], [-11.03, 3.049, 20.084], [-13.73, -2.319, 20.163]]}}, {"contact_face": "(110)", "contact_strains_percent": [3.1, -5.3], "area_angstrom2": 65.6, "formula": "C72Be38Pd42Si80", "electron_barrier_eV": 1.48, "hole_barrier_eV": 1.43, "interface_energy_J_per_m2": 1.71, "rough_electron_barrier_at_the_opposite_face_eV": 1.03, "k_mesh": [6, 2, 1], "largest_force_eV_per_angstrom": 0.103, "relaxation_settled": true, "thickest_mixed_layer_angstrom": 0.0, "contact_atoms": 80, "contact_atoms_over_3.6_angstrom_from_the_semiconductors": 59, "structure_from_the_learned_potential": {"lattice_angstrom": [[0.0, 5.329, 0.0], [-12.307, 0.0, 0.0], [1.615, -1.893, 38.703]], "species": ["Be", "Be", "Be", "Be", "Be", "Pd", "Be", "Pd", "Pd", "Pd", "Pd", "Pd", "Be", "Pd", "Be", "Pd", "Pd", "Pd", "Pd", "Pd", "Si", "Si", "Si", "Si", "Si", "Si", "Si", "Si", "C", "C", "C", "C", "C", "C", "C", "C", "Si", "Si", "Si", "Si", "Si", "Si", "Si", "Si", "C", "C", "C", "C", "C", "C", "C", "C", "Si", "Si", "Si", "Si", "Si", "Si", "Si", "Si", "C", "C", "C", "C", "C", "C", "C", "C", "Si", "Si", "Si", "Si", "Si", "Si", "Si", "Si", "C", "C", "C", "C", "C", "C", "C", "C", "Si", "Si", "Si", "Si", "Si", "Si", "Si", "Si", "C", "C", "C", "C", "C", "C", "C", "C", "Si", "Si", "Si", "Si", "Si", "Si", "Si", "Si", "C", "C", "C", "C", "C", "C", "C", "C", "Si", "Si", "Si", "Si", "Si", "Si", "Si", "Si", "C", "C", "C", "C", "C", "C", "C", "C", "Si", "Si", "Si", "Si", "Si", "Si", "Si", "Si", "C", "C", "C", "C", "C", "C", "C", "C", "Si", "Si", "Si", "Si", "Si", "Si", "Si", "Si", "C", "C", "C", "C", "C", "C", "C", "C", "Si", "Si", "Si", "Si", "Si", "Si", "Si", "Si", "Pd", "Pd", "Be", "Pd", "Be", "Be", "Be", "Pd", "Be", "Be", "Pd", "Pd", "Pd", "Pd", "Pd", "Pd", "Pd", "Pd", "Be", "Be", "Be", "Be", "Be", "Be", "Pd", "Be", "Pd", "Be", "Pd", "Be", "Pd", "Be", "Pd", "Be", "Pd", "Be", "Pd", "Be", "Pd", "Be", "Pd", "Be", "Pd", "Be", "Pd", "Be", "Pd", "Be", "Pd", "Be", "Pd", "Be", "Pd", "Be", "Pd", "Be", "Pd", "Be", "Pd", "Be"], "cartesian_positions_angstrom": [[-0.094, 2.358, -16.082], [-8.319, 2.223, -15.957], [-4.238, 2.356, -15.918], [-4.158, 5.089, -15.92], [-8.277, 4.893, -15.861], [-2.026, 0.94, -15.985], [-0.116, 4.953, -15.872], [-6.212, 3.657, -15.887], [-10.415, 0.954, -15.868], [-2.253, 3.588, -15.929], [-10.33, 3.619, -15.645], [-6.235, 0.994, -15.614], [-11.27, 4.942, -13.871], [-0.066, 1.744, -13.869], [-6.691, 4.807, -13.84], [-3.519, 1.539, -13.83], [-7.932, 2.812, -13.76], [-4.418, 4.227, -13.726], [-8.995, 0.099, -13.644], [-1.34, 4.578, -13.6], [-10.598, 1.311, -12.295], [-6.005, 3.14, -12.288], [-1.682, 1.118, -12.254], [-9.608, 3.536, -12.255], [-2.839, 3.304, -12.258], [-12.081, 3.483, -12.234], [-5.022, 0.818, -12.235], [-7.392, 1.031, -12.218], [-10.768, 0.928, -10.417], [-6.141, 3.517, -10.408], [-9.242, 3.595, -10.394], [-3.068, 3.518, -10.394], [-1.544, 0.884, -10.387], [-4.638, 0.841, -10.37], [-7.685, 0.919, -10.365], [-12.298, 3.556, -10.367], [-7.683, 4.444, -9.802], [-1.538, 4.433, -9.772], [-4.613, 4.404, -9.767], [-10.767, 4.479, -9.76], [-12.307, 1.782, -9.756], [-9.231, 1.81, -9.759], [-3.095, 1.747, -9.753], [-6.148, 1.766, -9.702], [-7.688, 4.439, -7.899], [-1.54, 4.438, -7.884], [-4.614, 4.423, -7.877], [-12.309, 1.777, -7.876], [-9.231, 1.788, -7.877], [-10.769, 4.459, -7.877], [-3.084, 1.764, -7.871], [-6.152, 1.772, -7.84], [-9.224, 0.007, -7.244], [-1.543, 2.661, -7.238], [-10.77, 2.675, -7.24], [-6.153, 5.317, -7.234], [-3.08, 5.318, -7.234], [-0.003, 0.003, -7.234], [-7.694, 2.67, -7.23], [-4.614, 2.657, -7.219], [-9.228, 0.002, -5.351], [-10.771, 2.667, -5.349], [-6.154, 5.324, -5.345], [-7.694, 2.667, -5.342], [-3.079, 5.326, -5.346], [-4.614, 2.662, -5.336], [-0.003, 0.0, -5.346], [-1.54, 2.664, -5.348], [-10.768, 4.443, -4.719], [-0.002, 1.777, -4.718], [-7.693, 4.442, -4.715], [-9.232, 1.778, -4.718], [-4.616, 4.438, -4.714], [-6.155, 1.774, -4.717], [-1.54, 4.44, -4.716], [-3.075, 1.774, -4.715], [-10.768, 4.441, -2.831], [0.0, 1.776, -2.831], [-7.692, 4.441, -2.831], [-9.23, 1.776, -2.831], [-4.615, 4.441, -2.831], [-6.153, 1.776, -2.831], [-1.538, 4.441, -2.831], [-3.077, 1.776, -2.831], [0.0, 3.553, -2.204], [-1.538, 0.888, -2.204], [-9.23, 3.553, -2.204], [-10.768, 0.888, -2.204], [-6.153, 3.553, -2.204], [-7.692, 0.888, -2.204], [-3.077, 3.553, -2.204], [-4.615, 0.888, -2.204], [0.0, 3.553, -0.317], [-1.538, 0.888, -0.317], [-9.23, 3.553, -0.317], [-10.768, 0.888, -0.317], [-6.153, 3.553, -0.317], [-7.692, 0.888, -0.317], [-3.077, 3.553, -0.317], [-4.615, 0.888, -0.317], [-9.23, 0.0, 0.314], [-10.768, 2.664, 0.314], [-6.153, 5.329, 0.314], [-7.692, 2.664, 0.314], [-3.077, 5.329, 0.314], [-4.615, 2.664, 0.314], [0.0, 0.0, 0.314], [-1.538, 2.664, 0.314], [-9.23, 0.0, 2.206], [-10.768, 2.664, 2.206], [-6.153, 5.329, 2.206], [-7.692, 2.664, 2.206], [-3.077, 5.329, 2.206], [-4.615, 2.664, 2.206], [0.0, 0.0, 2.206], [-1.538, 2.664, 2.206], [0.0, 3.553, 2.831], [-1.538, 0.888, 2.831], [-9.23, 3.553, 2.831], [-10.768, 0.888, 2.831], [-6.153, 3.553, 2.831], [-7.692, 0.888, 2.831], [-3.077, 3.553, 2.831], [-4.615, 0.888, 2.831], [0.001, 3.553, 4.721], [-1.54, 0.888, 4.721], [-9.23, 3.554, 4.722], [-10.768, 0.89, 4.718], [-6.154, 3.553, 4.72], [-7.69, 0.888, 4.721], [-3.076, 3.553, 4.719], [-4.616, 0.889, 4.723], [-10.768, 4.445, 5.348], [-0.001, 1.775, 5.344], [-7.692, 4.441, 5.351], [-9.228, 1.775, 5.345], [-4.616, 4.439, 5.345], [-6.153, 1.778, 5.352], [-1.538, 4.44, 5.347], [-3.078, 1.779, 5.35], [-4.616, 4.438, 7.233], [-12.308, 1.775, 7.232], [-9.231, 1.774, 7.233], [-1.538, 4.441, 7.238], [-7.693, 4.441, 7.244], [-10.769, 4.451, 7.241], [-3.078, 1.784, 7.244], [-6.154, 1.782, 7.248], [-10.769, 2.668, 7.842], [-3.082, 5.332, 7.852], [-6.147, 5.33, 7.86], [-7.701, 2.663, 7.871], [-1.531, 2.664, 7.868], [-0.006, 5.332, 7.873], [-9.227, 5.332, 7.878], [-4.617, 2.671, 7.884], [-10.77, 2.67, 9.719], [-3.088, 5.331, 9.736], [-6.139, 5.328, 9.75], [-7.716, 2.656, 9.775], [-1.521, 2.657, 9.773], [-0.015, 5.324, 9.787], [-9.221, 5.324, 9.795], [-4.62, 2.664, 9.808], [-1.57, 4.436, 10.406], [-7.664, 4.435, 10.412], [-3.064, 1.768, 10.421], [-6.173, 1.768, 10.426], [-10.772, 4.431, 10.42], [-12.271, 1.776, 10.424], [-9.272, 1.775, 10.434], [-4.606, 4.448, 10.449], [-10.818, 1.748, 12.567], [-2.592, 4.415, 12.646], [-4.674, 3.073, 12.72], [-6.784, 4.412, 12.694], [-8.783, 0.404, 12.774], [-0.563, 0.413, 12.757], [-0.584, 3.087, 12.781], [-6.656, 1.748, 12.78], [-8.769, 3.092, 12.812], [-4.68, 0.422, 12.804], [-2.689, 1.748, 12.788], [-10.82, 4.407, 12.808], [-4.67, 4.405, 14.753], [-8.75, 1.745, 14.779], [-0.566, 1.749, 14.763], [-0.545, 4.416, 14.811], [-8.779, 4.414, 14.847], [-4.663, 1.747, 14.863], [-10.815, 0.47, 14.711], [-2.604, 3.116, 14.735], [-10.813, 3.03, 14.73], [-2.611, 0.384, 14.743], [-6.722, 3.097, 14.762], [-6.714, 0.395, 14.763], [-10.805, 4.413, 16.779], [-0.555, 0.418, 16.792], [-6.691, 4.406, 16.796], [-8.752, 0.419, 16.838], [-2.617, 4.412, 16.774], [-4.653, 0.407, 16.825], [-10.802, 1.744, 16.762], [-0.55, 3.076, 16.786], [-6.71, 1.741, 16.808], [-8.754, 3.069, 16.826], [-2.6, 1.75, 16.779], [-4.655, 3.085, 16.834], [-8.73, 4.404, 18.82], [-10.795, 0.419, 18.764], [-4.648, 4.409, 18.85], [-6.695, 0.4, 18.809], [-0.541, 4.411, 18.79], [-2.596, 0.423, 18.769], [-8.738, 1.743, 18.847], [-10.795, 3.079, 18.736], [-4.65, 1.746, 18.832], [-6.692, 3.065, 18.801], [-0.551, 1.748, 18.79], [-2.597, 3.087, 18.777], [-6.699, 4.371, 20.833], [-8.738, 0.44, 20.929], [-2.584, 4.434, 20.796], [-4.651, 0.364, 20.92], [-10.749, 4.407, 20.729], [-0.517, 0.413, 20.813], [-6.676, 1.715, 20.827], [-8.72, 3.015, 20.968], [-2.622, 1.762, 20.769], [-4.633, 3.138, 20.958], [-10.783, 1.768, 20.779], [-0.549, 3.051, 20.831]]}, "structure_relaxed_in_r2scan": {"lattice_angstrom": [[0.0, 5.329, 0.0], [-12.307, 0.0, 0.0], [1.628, -1.914, 38.677]], "species": ["Be", "Be", "Be", "Be", "Be", "Pd", "Be", "Pd", "Pd", "Pd", "Pd", "Pd", "Be", "Pd", "Be", "Pd", "Pd", "Pd", "Pd", "Pd", "Si", "Si", "Si", "Si", "Si", "Si", "Si", "Si", "C", "C", "C", "C", "C", "C", "C", "C", "Si", "Si", "Si", "Si", "Si", "Si", "Si", "Si", "C", "C", "C", "C", "C", "C", "C", "C", "Si", "Si", "Si", "Si", "Si", "Si", "Si", "Si", "C", "C", "C", "C", "C", "C", "C", "C", "Si", "Si", "Si", "Si", "Si", "Si", "Si", "Si", "C", "C", "C", "C", "C", "C", "C", "C", "Si", "Si", "Si", "Si", "Si", "Si", "Si", "Si", "C", "C", "C", "C", "C", "C", "C", "C", "Si", "Si", "Si", "Si", "Si", "Si", "Si", "Si", "C", "C", "C", "C", "C", "C", "C", "C", "Si", "Si", "Si", "Si", "Si", "Si", "Si", "Si", "C", "C", "C", "C", "C", "C", "C", "C", "Si", "Si", "Si", "Si", "Si", "Si", "Si", "Si", "C", "C", "C", "C", "C", "C", "C", "C", "Si", "Si", "Si", "Si", "Si", "Si", "Si", "Si", "C", "C", "C", "C", "C", "C", "C", "C", "Si", "Si", "Si", "Si", "Si", "Si", "Si", "Si", "Pd", "Pd", "Be", "Pd", "Be", "Be", "Be", "Pd", "Be", "Be", "Pd", "Pd", "Pd", "Pd", "Pd", "Pd", "Pd", "Pd", "Be", "Be", "Be", "Be", "Be", "Be", "Pd", "Be", "Pd", "Be", "Pd", "Be", "Pd", "Be", "Pd", "Be", "Pd", "Be", "Pd", "Be", "Pd", "Be", "Pd", "Be", "Pd", "Be", "Pd", "Be", "Pd", "Be", "Pd", "Be", "Pd", "Be", "Pd", "Be", "Pd", "Be", "Pd", "Be", "Pd", "Be"], "cartesian_positions_angstrom": [[-0.106, 2.428, -16.031], [-8.306, 2.237, -15.96], [-4.222, 2.348, -15.904], [-4.15, 5.119, -15.921], [-8.257, 4.904, -15.836], [-2.018, 0.972, -15.976], [-0.103, 4.956, -15.825], [-6.202, 3.667, -15.893], [-10.425, 0.971, -15.872], [-2.266, 3.616, -15.983], [-10.3, 3.63, -15.681], [-6.223, 1.004, -15.658], [-11.248, 4.864, -13.825], [-0.054, 1.655, -13.86], [-6.686, 4.871, -13.821], [-3.494, 1.582, -13.788], [-7.925, 2.863, -13.769], [-4.436, 4.261, -13.731], [-9.017, 0.122, -13.64], [-1.354, 4.523, -13.62], [-10.594, 1.325, -12.27], [-6.004, 3.144, -12.277], [-1.675, 1.054, -12.251], [-9.62, 3.547, -12.259], [-2.86, 3.332, -12.246], [-12.14, 3.422, -12.237], [-5.018, 0.812, -12.237], [-7.409, 1.074, -12.228], [-10.767, 0.925, -10.405], [-6.138, 3.52, -10.404], [-9.247, 3.6, -10.395], [-3.069, 3.509, -10.385], [-1.542, 0.877, -10.384], [-4.641, 0.837, -10.369], [-7.683, 0.927, -10.37], [-12.294, 3.544, -10.365], [-7.684, 4.451, -9.814], [-1.534, 4.422, -9.773], [-4.613, 4.403, -9.766], [-10.77, 4.476, -9.76], [-12.307, 1.776, -9.747], [-9.231, 1.813, -9.758], [-3.094, 1.74, -9.752], [-6.147, 1.768, -9.704], [-7.688, 4.442, -7.901], [-1.539, 4.433, -7.88], [-4.613, 4.422, -7.872], [-12.31, 1.772, -7.866], [-9.229, 1.788, -7.873], [-10.77, 4.455, -7.873], [-3.085, 1.759, -7.868], [-6.152, 1.772, -7.839], [-9.225, 0.006, -7.249], [-1.544, 2.658, -7.241], [-10.77, 2.672, -7.241], [-6.153, 5.316, -7.239], [-3.078, 5.315, -7.238], [-0.004, -0.002, -7.235], [-7.692, 2.673, -7.238], [-4.613, 2.656, -7.224], [-9.227, 0.001, -5.351], [-10.769, 2.666, -5.347], [-6.153, 5.323, -5.345], [-7.692, 2.668, -5.346], [-3.077, 5.324, -5.345], [-4.613, 2.66, -5.337], [-0.001, -0.002, -5.344], [-1.54, 2.662, -5.347], [-10.767, 4.442, -4.72], [-0.001, 1.776, -4.719], [-7.692, 4.441, -4.717], [-9.229, 1.777, -4.72], [-4.614, 4.437, -4.716], [-6.154, 1.773, -4.719], [-1.539, 4.438, -4.718], [-3.076, 1.772, -4.716], [-10.768, 4.441, -2.831], [0.0, 1.776, -2.831], [-7.692, 4.441, -2.831], [-9.23, 1.776, -2.831], [-4.615, 4.441, -2.831], [-6.153, 1.776, -2.831], [-1.538, 4.441, -2.831], [-3.077, 1.776, -2.831], [0.0, 3.553, -2.204], [-1.538, 0.888, -2.204], [-9.23, 3.553, -2.204], [-10.768, 0.888, -2.204], [-6.153, 3.553, -2.204], [-7.692, 0.888, -2.204], [-3.077, 3.553, -2.204], [-4.615, 0.888, -2.204], [0.0, 3.553, -0.317], [-1.538, 0.888, -0.317], [-9.23, 3.553, -0.317], [-10.768, 0.888, -0.317], [-6.153, 3.553, -0.317], [-7.692, 0.888, -0.317], [-3.077, 3.553, -0.317], [-4.615, 0.888, -0.317], [-9.23, 0.0, 0.314], [-10.768, 2.664, 0.314], [-6.153, 5.329, 0.314], [-7.692, 2.664, 0.314], [-3.077, 5.329, 0.314], [-4.615, 2.664, 0.314], [0.0, 0.0, 0.314], [-1.538, 2.664, 0.314], [-9.23, 0.0, 2.206], [-10.768, 2.664, 2.206], [-6.153, 5.329, 2.206], [-7.692, 2.664, 2.206], [-3.077, 5.329, 2.206], [-4.615, 2.664, 2.206], [0.0, 0.0, 2.206], [-1.538, 2.664, 2.206], [0.0, 3.553, 2.831], [-1.538, 0.888, 2.831], [-9.23, 3.553, 2.831], [-10.768, 0.888, 2.831], [-6.153, 3.553, 2.831], [-7.692, 0.888, 2.831], [-3.077, 3.553, 2.831], [-4.615, 0.888, 2.831], [0.001, 3.554, 4.718], [-1.542, 0.89, 4.717], [-9.231, 3.554, 4.719], [-10.769, 0.891, 4.713], [-6.155, 3.554, 4.717], [-7.69, 0.889, 4.718], [-3.077, 3.555, 4.715], [-4.616, 0.89, 4.722], [-10.769, 4.448, 5.348], [-0.002, 1.775, 5.344], [-7.693, 4.442, 5.351], [-9.229, 1.775, 5.346], [-4.616, 4.439, 5.348], [-6.154, 1.781, 5.354], [-1.538, 4.442, 5.347], [-3.079, 1.782, 5.352], [-4.616, 4.438, 7.233], [-12.309, 1.774, 7.227], [-9.232, 1.773, 7.23], [-1.539, 4.442, 7.233], [-7.692, 4.443, 7.24], [-10.77, 4.453, 7.236], [-3.077, 1.786, 7.242], [-6.156, 1.785, 7.245], [-10.771, 2.67, 7.842], [-3.081, 5.334, 7.856], [-6.149, 5.334, 7.866], [-7.705, 2.667, 7.879], [-1.529, 2.667, 7.875], [-0.009, 5.332, 7.88], [-9.226, 5.331, 7.885], [-4.618, 2.668, 7.895], [-10.773, 2.681, 9.705], [-3.086, 5.342, 9.732], [-6.141, 5.34, 9.75], [-7.722, 2.668, 9.784], [-1.518, 2.667, 9.78], [-0.014, 5.327, 9.793], [-9.223, 5.326, 9.8], [-4.619, 2.663, 9.813], [-1.579, 4.444, 10.419], [-7.658, 4.445, 10.431], [-3.057, 1.77, 10.439], [-6.183, 1.774, 10.444], [-10.774, 4.429, 10.433], [-12.262, 1.783, 10.421], [-9.287, 1.784, 10.427], [-4.606, 4.459, 10.434], [-10.82, 1.735, 12.614], [-2.547, 4.402, 12.687], [-4.677, 3.142, 12.669], [-6.823, 4.399, 12.73], [-8.773, 0.442, 12.744], [-0.566, 0.43, 12.733], [-0.576, 3.054, 12.756], [-6.632, 1.736, 12.811], [-8.767, 3.035, 12.774], [-4.677, 0.347, 12.746], [-2.706, 1.736, 12.812], [-10.815, 4.393, 12.827], [-4.673, 4.403, 14.738], [-8.748, 1.74, 14.78], [-0.558, 1.742, 14.753], [-0.552, 4.407, 14.806], [-8.776, 4.404, 14.833], [-4.663, 1.742, 14.848], [-10.812, 0.454, 14.703], [-2.609, 3.104, 14.73], [-10.812, 3.027, 14.732], [-2.609, 0.378, 14.743], [-6.716, 3.089, 14.758], [-6.714, 0.388, 14.762], [-10.805, 4.406, 16.771], [-0.554, 0.411, 16.772], [-6.694, 4.402, 16.783], [-8.755, 0.404, 16.816], [-2.623, 4.409, 16.765], [-4.651, 0.416, 16.803], [-10.8, 1.739, 16.751], [-0.555, 3.078, 16.776], [-6.71, 1.738, 16.8], [-8.754, 3.074, 16.817], [-2.596, 1.747, 16.764], [-4.653, 3.07, 16.814], [-8.718, 4.401, 18.804], [-10.791, 0.416, 18.762], [-4.653, 4.408, 18.81], [-6.688, 0.394, 18.804], [-0.542, 4.409, 18.764], [-2.593, 0.425, 18.756], [-8.739, 1.736, 18.812], [-10.786, 3.084, 18.74], [-4.652, 1.743, 18.804], [-6.69, 3.062, 18.795], [-0.536, 1.744, 18.761], [-2.593, 3.082, 18.767], [-6.695, 4.364, 20.82], [-8.738, 0.442, 20.911], [-2.582, 4.434, 20.771], [-4.645, 0.36, 20.888], [-10.748, 4.419, 20.715], [-0.515, 0.402, 20.781], [-6.673, 1.712, 20.798], [-8.722, 3.013, 20.938], [-2.624, 1.763, 20.733], [-4.632, 3.132, 20.918], [-10.778, 1.776, 20.765], [-0.55, 3.065, 20.797]]}}, {"contact_face": "(100)", "contact_strains_percent": [-4.3, -5.3], "area_angstrom2": 57.4, "formula": "C63Be40Pd40Si63", "electron_barrier_eV": 1.35, "hole_barrier_eV": 1.56, "interface_energy_J_per_m2": 1.49, "rough_electron_barrier_at_the_opposite_face_eV": 2.04, "k_mesh": [6, 4, 1], "largest_force_eV_per_angstrom": 0.054, "relaxation_settled": true, "thickest_mixed_layer_angstrom": 0.0, "contact_atoms": 80, "contact_atoms_over_3.6_angstrom_from_the_semiconductors": 56, "structure_from_the_learned_potential": {"lattice_angstrom": [[0.0, 5.329, 0.0], [-10.768, -2.664, 0.0], [4.602, -0.369, 38.266]], "species": ["Be", "Be", "Be", "Be", "Be", "Be", "Be", "Be", "Pd", "Pd", "Pd", "Pd", "Pd", "Pd", "Pd", "Pd", "Be", "Be", "Be", "Be", "Be", "Be", "Be", "Be", "C", "C", "C", "C", "C", "C", "C", "Si", "Si", "Si", "Si", "Si", "Si", "Si", "C", "C", "C", "C", "C", "C", "C", "Si", "Si", "Si", "Si", "Si", "Si", "Si", "C", "C", "C", "C", "C", "C", "C", "Si", "Si", "Si", "Si", "Si", "Si", "Si", "C", "C", "C", "C", "C", "C", "C", "Si", "Si", "Si", "Si", "Si", "Si", "Si", "C", "C", "C", "C", "C", "C", "C", "Si", "Si", "Si", "Si", "Si", "Si", "Si", "C", "C", "C", "C", "C", "C", "C", "Si", "Si", "Si", "Si", "Si", "Si", "Si", "C", "C", "C", "C", "C", "C", "C", "Si", "Si", "Si", "Si", "Si", "Si", "Si", "C", "C", "C", "C", "C", "C", "C", "Si", "Si", "Si", "Si", "Si", "Si", "Si", "C", "C", "C", "C", "C", "C", "C", "Si", "Si", "Si", "Si", "Si", "Si", "Si", "Pd", "Pd", "Pd", "Pd", "Pd", "Pd", "Pd", "Pd", "Be", "Be", "Be", "Be", "Be", "Be", "Be", "Be", "Pd", "Pd", "Pd", "Pd", "Pd", "Pd", "Pd", "Pd", "Be", "Be", "Be", "Be", "Be", "Be", "Be", "Be", "Pd", "Pd", "Pd", "Pd", "Pd", "Pd", "Pd", "Pd", "Be", "Be", "Be", "Be", "Be", "Be", "Be", "Be", "Pd", "Pd", "Pd", "Pd", "Pd", "Pd", "Pd", "Pd"], "cartesian_positions_angstrom": [[-7.692, 0.818, -15.136], [-5.021, 0.822, -15.104], [-10.362, 0.822, -15.103], [-7.692, -1.834, -15.1], [-2.328, 0.831, -15.088], [-2.287, 3.495, -15.087], [-4.989, 3.495, -15.087], [-10.395, -1.834, -15.086], [-9.028, 2.148, -13.614], [-6.357, 2.148, -13.614], [-9.029, -0.498, -13.61], [-6.354, -0.498, -13.61], [-3.66, 2.164, -13.604], [-3.658, -0.492, -13.602], [-0.956, 4.829, -13.604], [-0.957, 2.173, -13.601], [-7.694, 0.824, -12.103], [-4.852, 0.841, -12.091], [-10.535, 0.841, -12.09], [-2.001, 0.83, -12.056], [-2.618, 3.494, -12.056], [-10.056, -1.859, -12.036], [-5.328, 3.468, -12.036], [-7.69, -1.928, -11.866], [-6.185, 3.544, -10.446], [-9.199, -1.785, -10.445], [-3.071, 3.555, -10.374], [-1.546, 0.891, -10.375], [-10.754, 0.898, -10.366], [-4.632, 0.899, -10.368], [-7.693, 0.903, -10.362], [-0.007, 1.797, -9.793], [-4.611, -0.866, -9.794], [-6.16, 1.772, -9.774], [-1.529, 4.448, -9.779], [-9.227, 1.772, -9.774], [-3.089, 1.783, -9.779], [-7.693, -0.843, -9.755], [-4.623, -0.894, -7.884], [-10.759, -0.894, -7.883], [-7.692, -0.892, -7.869], [-6.156, 1.781, -7.867], [-9.228, 1.782, -7.866], [-1.537, 4.438, -7.867], [-3.08, 1.775, -7.867], [-3.078, -0.003, -7.25], [-1.538, 2.66, -7.25], [-9.233, 0.003, -7.244], [-6.151, 0.002, -7.244], [-10.769, -2.666, -7.244], [-4.616, 2.663, -7.244], [-7.692, 2.662, -7.237], [-9.231, -0.0, -5.345], [-6.154, 0.001, -5.345], [-7.693, 2.667, -5.34], [-3.079, -0.004, -5.347], [-4.616, 2.665, -5.343], [-0.001, 0.001, -5.343], [-1.538, 2.661, -5.347], [-0.001, 1.776, -4.723], [-7.692, -0.886, -4.722], [-9.231, 1.777, -4.723], [-4.615, -0.888, -4.723], [-6.153, 1.777, -4.723], [-1.539, 4.438, -4.726], [-3.077, 1.774, -4.726], [0.0, 1.776, -2.831], [-7.692, -0.888, -2.831], [-9.23, 1.776, -2.831], [-4.615, -0.888, -2.831], [-6.153, 1.776, -2.831], [-1.538, 4.441, -2.831], [-3.077, 1.776, -2.831], [-1.538, 0.888, -2.204], [-9.23, -1.776, -2.204], [0.0, 3.553, -2.204], [-6.153, 3.553, -2.204], [-7.692, 0.888, -2.204], [-3.077, 3.553, -2.204], [-4.615, 0.888, -2.204], [-1.538, 0.888, -0.317], [-9.23, -1.776, -0.317], [0.0, 3.553, -0.317], [-6.153, 3.553, -0.317], [-7.692, 0.888, -0.317], [-3.077, 3.553, -0.317], [-4.615, 0.888, -0.317], [-9.23, 0.0, 0.314], [-6.153, 0.0, 0.314], [-7.692, 2.664, 0.314], [-3.077, 0.0, 0.314], [-4.615, 2.664, 0.314], [0.0, 0.0, 0.314], [-1.538, 2.664, 0.314], [-9.23, 0.0, 2.206], [-6.153, 0.0, 2.206], [-7.692, 2.664, 2.206], [-3.077, 0.0, 2.206], [-4.615, 2.664, 2.206], [0.0, 0.0, 2.206], [-1.538, 2.664, 2.206], [-1.538, 0.888, 2.831], [-9.23, -1.776, 2.831], [0.0, 3.553, 2.831], [-6.153, 3.553, 2.831], [-7.692, 0.888, 2.831], [-3.077, 3.553, 2.831], [-4.615, 0.888, 2.831], [-1.538, 0.889, 4.722], [-9.23, -1.776, 4.723], [0.001, 3.553, 4.722], [-6.154, 3.553, 4.722], [-7.692, 0.888, 4.723], [-3.077, 3.553, 4.72], [-4.615, 0.889, 4.722], [0.0, 1.777, 5.348], [-7.692, -0.888, 5.349], [-9.23, 1.777, 5.35], [-4.615, -0.888, 5.345], [-6.154, 1.777, 5.347], [-1.538, 4.44, 5.344], [-3.077, 1.777, 5.346], [-4.616, -0.887, 7.235], [-1.538, 4.442, 7.235], [-3.077, 1.781, 7.238], [-6.155, 1.779, 7.241], [-10.768, -0.885, 7.241], [-9.23, 1.777, 7.244], [-7.692, -0.887, 7.243], [-3.077, 0.003, 7.854], [-6.152, 0.003, 7.862], [-10.77, 2.667, 7.862], [-4.616, 2.666, 7.863], [-1.539, 2.666, 7.863], [-7.692, 2.666, 7.87], [-9.23, 0.001, 7.87], [-3.079, 0.001, 9.751], [-6.149, 0.001, 9.764], [-0.007, 5.328, 9.766], [-1.539, 2.665, 9.773], [-4.618, 2.664, 9.772], [-7.698, 2.662, 9.782], [-9.228, -0.004, 9.78], [-1.547, 4.447, 10.404], [-4.61, -0.883, 10.404], [-7.682, -0.888, 10.42], [-9.242, 1.774, 10.421], [-3.077, 1.761, 10.432], [-6.15, 1.765, 10.437], [-10.773, -0.9, 10.437], [-4.426, 1.779, 12.583], [-1.754, 1.779, 12.589], [-7.094, 1.786, 12.695], [-9.855, -0.88, 12.704], [-9.782, 1.786, 12.767], [-7.167, -0.878, 12.771], [-1.727, 4.445, 12.788], [-4.452, -0.884, 12.79], [-3.091, 0.536, 14.106], [-3.091, 3.049, 14.115], [-5.776, 0.513, 14.136], [-0.405, 0.508, 14.139], [-5.779, 3.073, 14.142], [-0.402, 3.078, 14.145], [-8.475, 3.123, 14.165], [-8.474, 0.464, 14.165], [-4.428, -0.872, 15.643], [-1.752, 4.457, 15.645], [-7.113, -0.871, 15.666], [-9.834, 1.793, 15.67], [-1.743, 1.792, 15.68], [-4.436, 1.792, 15.681], [-9.812, -0.872, 15.682], [-7.134, 1.793, 15.684], [-8.474, 0.46, 17.158], [-0.406, 3.124, 17.157], [-3.09, 3.125, 17.157], [-5.773, 3.125, 17.157], [-8.473, 3.125, 17.158], [-0.406, 0.46, 17.157], [-3.09, 0.459, 17.157], [-5.774, 0.46, 17.157], [-9.819, 1.791, 18.648], [-1.743, 4.455, 18.641], [-4.435, -0.874, 18.641], [-7.127, -0.874, 18.646], [-9.82, -0.874, 18.66], [-1.744, 1.79, 18.675], [-4.435, 1.79, 18.676], [-7.127, 1.79, 18.662], [-8.474, 0.458, 20.156], [-0.392, 3.125, 20.151], [-3.09, 3.126, 20.151], [-5.787, 3.126, 20.151], [-8.473, 3.124, 20.156], [-0.392, 0.456, 20.157], [-3.09, 0.454, 20.158], [-5.787, 0.455, 20.157], [-9.819, 1.789, 21.654], [-1.741, 4.449, 21.64], [-4.437, -0.88, 21.641], [-7.128, -0.876, 21.654], [-9.818, -0.874, 21.657], [-1.741, 1.789, 21.654], [-4.437, 1.789, 21.654], [-7.128, 1.79, 21.657]]}, "structure_relaxed_in_r2scan": {"lattice_angstrom": [[0.0, 5.329, 0.0], [-10.768, -2.664, 0.0], [4.603, -0.371, 38.238]], "species": ["Be", "Be", "Be", "Be", "Be", "Be", "Be", "Be", "Pd", "Pd", "Pd", "Pd", "Pd", "Pd", "Pd", "Pd", "Be", "Be", "Be", "Be", "Be", "Be", "Be", "Be", "C", "C", "C", "C", "C", "C", "C", "Si", "Si", "Si", "Si", "Si", "Si", "Si", "C", "C", "C", "C", "C", "C", "C", "Si", "Si", "Si", "Si", "Si", "Si", "Si", "C", "C", "C", "C", "C", "C", "C", "Si", "Si", "Si", "Si", "Si", "Si", "Si", "C", "C", "C", "C", "C", "C", "C", "Si", "Si", "Si", "Si", "Si", "Si", "Si", "C", "C", "C", "C", "C", "C", "C", "Si", "Si", "Si", "Si", "Si", "Si", "Si", "C", "C", "C", "C", "C", "C", "C", "Si", "Si", "Si", "Si", "Si", "Si", "Si", "C", "C", "C", "C", "C", "C", "C", "Si", "Si", "Si", "Si", "Si", "Si", "Si", "C", "C", "C", "C", "C", "C", "C", "Si", "Si", "Si", "Si", "Si", "Si", "Si", "C", "C", "C", "C", "C", "C", "C", "Si", "Si", "Si", "Si", "Si", "Si", "Si", "Pd", "Pd", "Pd", "Pd", "Pd", "Pd", "Pd", "Pd", "Be", "Be", "Be", "Be", "Be", "Be", "Be", "Be", "Pd", "Pd", "Pd", "Pd", "Pd", "Pd", "Pd", "Pd", "Be", "Be", "Be", "Be", "Be", "Be", "Be", "Be", "Pd", "Pd", "Pd", "Pd", "Pd", "Pd", "Pd", "Pd", "Be", "Be", "Be", "Be", "Be", "Be", "Be", "Be", "Pd", "Pd", "Pd", "Pd", "Pd", "Pd", "Pd", "Pd"], "cartesian_positions_angstrom": [[-7.693, 0.821, -15.106], [-5.029, 0.826, -15.075], [-10.355, 0.826, -15.074], [-7.692, -1.835, -15.078], [-2.333, 0.832, -15.069], [-2.282, 3.496, -15.07], [-4.986, 3.494, -15.069], [-10.398, -1.835, -15.069], [-9.028, 2.156, -13.608], [-6.357, 2.156, -13.609], [-9.03, -0.501, -13.603], [-6.352, -0.501, -13.604], [-3.66, 2.165, -13.612], [-3.657, -0.495, -13.606], [-0.957, 4.83, -13.611], [-0.958, 2.17, -13.606], [-7.693, 0.826, -12.095], [-4.845, 0.849, -12.082], [-10.54, 0.848, -12.081], [-1.997, 0.833, -12.044], [-2.618, 3.496, -12.043], [-10.064, -1.861, -12.006], [-5.32, 3.468, -12.006], [-7.693, -1.963, -11.776], [-6.193, 3.543, -10.449], [-9.192, -1.786, -10.449], [-3.076, 3.555, -10.375], [-1.54, 0.892, -10.375], [-10.754, 0.901, -10.369], [-4.63, 0.9, -10.37], [-7.692, 0.905, -10.367], [-0.007, 1.803, -9.782], [-4.608, -0.862, -9.783], [-6.158, 1.767, -9.76], [-1.529, 4.448, -9.77], [-9.226, 1.767, -9.759], [-3.087, 1.784, -9.77], [-7.692, -0.833, -9.738], [-4.625, -0.895, -7.884], [-10.759, -0.895, -7.884], [-7.692, -0.891, -7.867], [-6.156, 1.782, -7.864], [-9.228, 1.782, -7.864], [-1.537, 4.439, -7.869], [-3.079, 1.774, -7.869], [-3.078, -0.003, -7.249], [-1.538, 2.662, -7.249], [-9.234, 0.003, -7.241], [-6.15, 0.003, -7.241], [-10.769, -2.666, -7.242], [-4.614, 2.663, -7.242], [-7.692, 2.661, -7.234], [-9.229, 0.0, -5.346], [-6.154, 0.001, -5.346], [-7.692, 2.667, -5.341], [-3.08, -0.003, -5.349], [-4.615, 2.665, -5.344], [-0.0, 0.0, -5.344], [-1.536, 2.662, -5.349], [-0.0, 1.775, -4.722], [-7.692, -0.887, -4.72], [-9.231, 1.777, -4.721], [-4.615, -0.889, -4.722], [-6.153, 1.778, -4.721], [-1.539, 4.439, -4.725], [-3.076, 1.774, -4.725], [0.0, 1.776, -2.831], [-7.692, -0.888, -2.831], [-9.23, 1.776, -2.831], [-4.615, -0.888, -2.831], [-6.153, 1.776, -2.831], [-1.538, 4.441, -2.831], [-3.077, 1.776, -2.831], [-1.538, 0.888, -2.204], [-9.23, -1.776, -2.204], [0.0, 3.553, -2.204], [-6.153, 3.553, -2.204], [-7.692, 0.888, -2.204], [-3.077, 3.553, -2.204], [-4.615, 0.888, -2.204], [-1.538, 0.888, -0.317], [-9.23, -1.776, -0.317], [0.0, 3.553, -0.317], [-6.153, 3.553, -0.317], [-7.692, 0.888, -0.317], [-3.077, 3.553, -0.317], [-4.615, 0.888, -0.317], [-9.23, 0.0, 0.314], [-6.153, 0.0, 0.314], [-7.692, 2.664, 0.314], [-3.077, 0.0, 0.314], [-4.615, 2.664, 0.314], [0.0, 0.0, 0.314], [-1.538, 2.664, 0.314], [-9.23, 0.0, 2.206], [-6.153, 0.0, 2.206], [-7.692, 2.664, 2.206], [-3.077, 0.0, 2.206], [-4.615, 2.664, 2.206], [0.0, 0.0, 2.206], [-1.538, 2.664, 2.206], [-1.538, 0.888, 2.831], [-9.23, -1.776, 2.831], [0.0, 3.553, 2.831], [-6.153, 3.553, 2.831], [-7.692, 0.888, 2.831], [-3.077, 3.553, 2.831], [-4.615, 0.888, 2.831], [-1.538, 0.887, 4.724], [-9.23, -1.777, 4.725], [0.001, 3.551, 4.724], [-6.154, 3.551, 4.724], [-7.692, 0.886, 4.725], [-3.076, 3.551, 4.724], [-4.616, 0.887, 4.725], [0.0, 1.775, 5.348], [-7.692, -0.89, 5.349], [-9.229, 1.775, 5.349], [-4.616, -0.89, 5.346], [-6.154, 1.775, 5.348], [-1.537, 4.439, 5.347], [-3.077, 1.775, 5.347], [-4.615, -0.891, 7.24], [-1.537, 4.437, 7.24], [-3.077, 1.776, 7.242], [-6.154, 1.775, 7.244], [-10.768, -0.889, 7.243], [-9.23, 1.775, 7.244], [-7.692, -0.89, 7.243], [-3.076, -0.002, 7.863], [-6.153, -0.002, 7.868], [-10.768, 2.664, 7.869], [-4.616, 2.662, 7.868], [-1.538, 2.661, 7.868], [-7.692, 2.664, 7.874], [-9.229, -0.001, 7.873], [-3.077, 0.0, 9.756], [-6.15, 0.003, 9.766], [-0.004, 5.332, 9.768], [-1.537, 2.671, 9.779], [-4.618, 2.672, 9.78], [-7.697, 2.671, 9.781], [-9.226, 0.006, 9.779], [-1.542, 4.452, 10.415], [-4.614, -0.876, 10.414], [-7.689, -0.882, 10.427], [-9.234, 1.78, 10.428], [-3.078, 1.761, 10.418], [-6.155, 1.769, 10.425], [-10.768, -0.894, 10.425], [-4.429, 1.782, 12.57], [-1.756, 1.781, 12.576], [-7.097, 1.784, 12.68], [-9.855, -0.883, 12.688], [-9.785, 1.781, 12.766], [-7.164, -0.882, 12.769], [-1.73, 4.444, 12.792], [-4.449, -0.884, 12.792], [-3.091, 0.562, 14.08], [-3.09, 3.028, 14.108], [-5.771, 0.53, 14.11], [-0.411, 0.525, 14.114], [-5.783, 3.059, 14.13], [-0.398, 3.062, 14.132], [-8.481, 3.123, 14.146], [-8.468, 0.462, 14.145], [-4.43, -0.87, 15.647], [-1.751, 4.459, 15.648], [-7.117, -0.871, 15.672], [-9.831, 1.794, 15.673], [-1.744, 1.794, 15.687], [-4.436, 1.794, 15.686], [-9.816, -0.871, 15.686], [-7.132, 1.793, 15.685], [-8.481, 0.459, 17.142], [-0.411, 3.129, 17.145], [-3.091, 3.131, 17.146], [-5.769, 3.129, 17.144], [-8.466, 3.124, 17.142], [-0.401, 0.455, 17.142], [-3.091, 0.454, 17.142], [-5.779, 0.455, 17.142], [-9.819, 1.792, 18.645], [-1.744, 4.456, 18.64], [-4.436, -0.872, 18.638], [-7.128, -0.872, 18.644], [-9.821, -0.875, 18.653], [-1.745, 1.788, 18.664], [-4.436, 1.789, 18.664], [-7.127, 1.791, 18.654], [-8.475, 0.458, 20.154], [-0.395, 3.126, 20.146], [-3.091, 3.127, 20.145], [-5.785, 3.128, 20.146], [-8.472, 3.124, 20.156], [-0.395, 0.453, 20.159], [-3.09, 0.452, 20.16], [-5.783, 0.454, 20.159], [-9.822, 1.79, 21.642], [-1.743, 4.449, 21.636], [-4.436, -0.88, 21.635], [-7.125, -0.874, 21.642], [-9.818, -0.873, 21.64], [-1.742, 1.79, 21.642], [-4.438, 1.791, 21.642], [-7.13, 1.792, 21.641]]}}, {"contact_face": "(111)", "contact_strains_percent": [2.3, 2.3], "area_angstrom2": 57.4, "formula": "C56Be27Pd32Si63", "electron_barrier_eV": 1.09, "hole_barrier_eV": 1.82, "interface_energy_J_per_m2": 1.93, "rough_electron_barrier_at_the_opposite_face_eV": 1.21, "k_mesh": [4, 4, 1], "largest_force_eV_per_angstrom": 0.081, "relaxation_settled": true, "thickest_mixed_layer_angstrom": 0.0, "contact_atoms": 59, "contact_atoms_over_3.6_angstrom_from_the_semiconductors": 37, "structure_from_the_learned_potential": {"lattice_angstrom": [[-1.538, 7.993, 0.0], [-6.153, -5.329, 0.0], [2.32, 0.439, 34.677]], "species": ["Pd", "Pd", "Pd", "Pd", "Be", "Be", "Be", "Be", "Pd", "Pd", "Pd", "Pd", "Be", "Be", "Be", "Pd", "Pd", "Pd", "Pd", "Si", "Si", "Si", "Si", "Si", "Si", "Si", "C", "C", "C", "C", "C", "C", "C", "Si", "Si", "Si", "Si", "Si", "Si", "Si", "C", "C", "C", "C", "C", "C", "C", "Si", "Si", "Si", "Si", "Si", "Si", "Si", "C", "C", "C", "C", "C", "C", "C", "Si", "Si", "Si", "Si", "Si", "Si", "Si", "C", "C", "C", "C", "C", "C", "C", "Si", "Si", "Si", "Si", "Si", "Si", "Si", "C", "C", "C", "C", "C", "C", "C", "Si", "Si", "Si", "Si", "Si", "Si", "Si", "C", "C", "C", "C", "C", "C", "C", "Si", "Si", "Si", "Si", "Si", "Si", "Si", "C", "C", "C", "C", "C", "C", "C", "Si", "Si", "Si", "Si", "Si", "Si", "Si", "C", "C", "C", "C", "C", "C", "C", "Si", "Si", "Si", "Si", "Si", "Si", "Si", "Pd", "Pd", "Pd", "Pd", "Be", "Be", "Be", "Be", "Pd", "Pd", "Pd", "Pd", "Be", "Be", "Be", "Be", "Pd", "Pd", "Pd", "Pd", "Be", "Be", "Be", "Be", "Pd", "Pd", "Pd", "Pd", "Be", "Be", "Be", "Be", "Pd", "Pd", "Pd", "Pd", "Be", "Be", "Be", "Be"], "cartesian_positions_angstrom": [[-6.139, -2.703, -14.473], [-6.903, 1.356, -14.472], [-3.887, 3.996, -14.462], [-3.079, -0.003, -14.403], [-5.375, -0.48, -13.628], [-3.059, 6.238, -13.618], [-2.343, 2.22, -13.617], [-6.156, 3.548, -13.585], [-1.539, 4.435, -13.103], [-4.59, 1.748, -12.804], [-3.844, -2.183, -12.801], [-0.805, 0.426, -12.8], [-3.943, 3.878, -12.106], [-6.012, -2.695, -12.115], [-6.974, 1.465, -12.112], [-6.155, 3.551, -11.181], [-5.878, -0.386, -11.158], [-2.885, 5.756, -11.158], [-2.009, 2.613, -11.156], [-4.752, 4.902, -9.823], [-5.685, 1.66, -9.825], [-0.332, 1.427, -9.822], [-1.538, 4.438, -9.762], [-3.303, 1.456, -9.641], [-4.221, -0.923, -9.645], [-1.701, -0.534, -9.644], [-4.612, 4.461, -7.937], [-6.137, 1.761, -7.938], [-6.174, -3.561, -7.937], [-1.539, 4.44, -7.892], [-3.079, 1.754, -7.795], [-4.595, -0.879, -7.798], [-1.557, -0.876, -7.796], [-4.63, -2.674, -7.269], [-7.677, 2.655, -7.269], [-4.617, 2.681, -7.268], [-6.142, 0.006, -7.252], [-1.539, 2.65, -7.251], [-3.089, 5.335, -7.251], [-3.077, -0.001, -7.129], [-4.624, -2.674, -5.364], [-6.158, 0.004, -5.356], [-3.078, -0.0, -5.278], [-4.62, 2.675, -5.363], [0.011, -0.002, -5.364], [-1.533, 2.666, -5.355], [-3.08, 5.323, -5.355], [-6.152, -3.558, -4.722], [-1.539, 4.441, -4.72], [-4.624, -0.896, -4.711], [-6.15, 1.78, -4.722], [-1.529, -0.892, -4.711], [-3.079, 1.787, -4.711], [-4.621, 4.442, -4.721], [-6.153, -3.553, -2.831], [-1.538, 4.441, -2.831], [-4.615, -0.888, -2.831], [-6.153, 1.776, -2.831], [-1.538, -0.888, -2.831], [-3.077, 1.776, -2.831], [-4.615, 4.441, -2.831], [-1.538, 0.888, -2.204], [-3.077, 3.553, -2.204], [-6.153, -1.776, -2.204], [-1.538, 6.217, -2.204], [-3.077, -1.776, -2.204], [-4.615, 0.888, -2.204], [-6.153, 3.553, -2.204], [-1.538, 0.888, -0.317], [-3.077, 3.553, -0.317], [-6.153, -1.776, -0.317], [-1.538, 6.217, -0.317], [-3.077, -1.776, -0.317], [-4.615, 0.888, -0.317], [-6.153, 3.553, -0.317], [-4.615, -2.664, 0.314], [-6.153, 0.0, 0.314], [-3.077, 0.0, 0.314], [-4.615, 2.664, 0.314], [0.0, 0.0, 0.314], [-1.538, 2.664, 0.314], [-3.077, 5.329, 0.314], [-4.615, -2.664, 2.206], [-6.153, 0.0, 2.206], [-3.077, 0.0, 2.206], [-4.615, 2.664, 2.206], [0.0, 0.0, 2.206], [-1.538, 2.664, 2.206], [-3.077, 5.329, 2.206], [-1.538, 0.888, 2.831], [-3.077, 3.553, 2.831], [-6.153, -1.776, 2.831], [-1.538, 6.217, 2.831], [-3.077, -1.776, 2.831], [-4.615, 0.888, 2.831], [-6.153, 3.553, 2.831], [-1.537, 0.886, 4.722], [-3.076, 3.556, 4.723], [-6.156, -1.775, 4.723], [-1.537, 6.216, 4.723], [-3.08, -1.774, 4.722], [-4.613, 0.892, 4.722], [-6.153, 3.554, 4.722], [-6.155, -3.552, 5.344], [-1.538, 4.442, 5.353], [-4.62, -0.884, 5.345], [-6.153, 1.776, 5.345], [-1.538, -0.893, 5.345], [-3.072, 1.78, 5.345], [-4.615, 4.443, 5.344], [-4.617, 4.443, 7.237], [-6.152, 1.778, 7.238], [-6.154, -3.554, 7.238], [-1.539, -0.9, 7.24], [-4.627, -0.881, 7.24], [-3.066, 1.784, 7.24], [-1.538, 4.441, 7.259], [-3.077, 0.001, 7.837], [-7.691, 2.663, 7.853], [-4.614, 2.668, 7.853], [-4.618, -2.664, 7.852], [-3.082, 5.315, 7.882], [-1.524, 2.668, 7.884], [-6.164, 0.013, 7.883], [-3.078, 0.001, 9.735], [-4.606, 2.67, 9.744], [-1.543, 7.985, 9.746], [-4.625, -2.657, 9.744], [-3.096, 5.299, 9.809], [-6.175, 0.031, 9.811], [-1.506, 2.668, 9.813], [-1.544, -0.873, 10.342], [-4.601, -0.892, 10.339], [-3.09, 1.767, 10.343], [-6.134, 1.838, 10.463], [-4.676, 4.43, 10.464], [-6.115, -3.598, 10.466], [-1.542, 4.444, 10.513], [-3.155, 5.992, 12.385], [-6.151, 3.55, 12.366], [-2.061, 2.248, 12.384], [-5.53, -0.254, 12.379], [-4.451, 1.827, 12.958], [-3.97, -2.112, 12.956], [-0.79, 0.278, 12.982], [-1.532, 4.433, 13.116], [-3.066, -0.006, 13.769], [-3.849, 3.915, 13.922], [-6.975, 1.372, 13.93], [-6.079, -2.647, 13.931], [-3.051, 6.252, 14.693], [-2.34, 2.206, 14.69], [-5.345, -0.489, 14.659], [-6.147, 3.54, 14.733], [-4.624, 1.724, 15.451], [-3.785, -2.226, 15.45], [-0.791, 0.473, 15.477], [-1.537, 4.432, 15.475], [-3.067, -0.012, 16.184], [-6.131, -2.667, 16.249], [-3.837, 3.964, 16.248], [-6.937, 1.337, 16.249], [-6.144, 3.543, 17.075], [-3.063, 6.214, 17.074], [-5.374, -0.462, 17.028], [-2.306, 2.212, 17.073], [-3.837, -2.229, 17.824], [-0.76, 0.433, 17.896], [-4.608, 1.767, 17.825], [-1.532, 4.427, 17.847], [-6.914, 1.322, 18.652], [-3.837, 3.988, 18.646], [-6.146, -2.676, 18.651], [-3.064, -0.009, 18.638], [-6.165, 3.53, 19.512], [-3.068, 6.231, 19.506], [-5.372, -0.456, 19.337], [-2.281, 2.199, 19.505]]}, "structure_relaxed_in_r2scan": {"lattice_angstrom": [[-1.538, 7.993, 0.0], [-6.153, -5.329, 0.0], [2.326, 0.419, 34.603]], "species": ["Pd", "Pd", "Pd", "Pd", "Be", "Be", "Be", "Be", "Pd", "Pd", "Pd", "Pd", "Be", "Be", "Be", "Pd", "Pd", "Pd", "Pd", "Si", "Si", "Si", "Si", "Si", "Si", "Si", "C", "C", "C", "C", "C", "C", "C", "Si", "Si", "Si", "Si", "Si", "Si", "Si", "C", "C", "C", "C", "C", "C", "C", "Si", "Si", "Si", "Si", "Si", "Si", "Si", "C", "C", "C", "C", "C", "C", "C", "Si", "Si", "Si", "Si", "Si", "Si", "Si", "C", "C", "C", "C", "C", "C", "C", "Si", "Si", "Si", "Si", "Si", "Si", "Si", "C", "C", "C", "C", "C", "C", "C", "Si", "Si", "Si", "Si", "Si", "Si", "Si", "C", "C", "C", "C", "C", "C", "C", "Si", "Si", "Si", "Si", "Si", "Si", "Si", "C", "C", "C", "C", "C", "C", "C", "Si", "Si", "Si", "Si", "Si", "Si", "Si", "C", "C", "C", "C", "C", "C", "C", "Si", "Si", "Si", "Si", "Si", "Si", "Si", "Pd", "Pd", "Pd", "Pd", "Be", "Be", "Be", "Be", "Pd", "Pd", "Pd", "Pd", "Be", "Be", "Be", "Be", "Pd", "Pd", "Pd", "Pd", "Be", "Be", "Be", "Be", "Pd", "Pd", "Pd", "Pd", "Be", "Be", "Be", "Be", "Pd", "Pd", "Pd", "Pd", "Be", "Be", "Be", "Be"], "cartesian_positions_angstrom": [[-6.148, -2.705, -14.435], [-6.912, 1.371, -14.434], [-3.898, 3.992, -14.418], [-3.087, 0.006, -14.365], [-5.371, -0.486, -13.608], [-3.058, 6.27, -13.596], [-2.365, 2.213, -13.576], [-6.161, 3.551, -13.587], [-1.547, 4.445, -13.094], [-4.607, 1.737, -12.766], [-3.841, -2.181, -12.783], [-0.815, 0.426, -12.756], [-3.944, 3.86, -12.04], [-5.995, -2.707, -12.05], [-6.993, 1.449, -12.038], [-6.157, 3.542, -11.216], [-5.853, -0.395, -11.192], [-2.916, 5.771, -11.184], [-1.986, 2.615, -11.174], [-4.777, 4.924, -9.83], [-5.645, 1.653, -9.838], [-0.347, 1.393, -9.826], [-1.537, 4.462, -9.806], [-3.283, 1.482, -9.633], [-4.245, -0.925, -9.628], [-1.688, -0.548, -9.629], [-4.613, 4.462, -7.941], [-6.132, 1.763, -7.944], [-6.173, -3.562, -7.939], [-1.538, 4.444, -7.921], [-3.073, 1.754, -7.785], [-4.595, -0.874, -7.783], [-1.559, -0.879, -7.783], [-4.626, -2.672, -7.27], [-7.676, 2.657, -7.272], [-4.615, 2.678, -7.272], [-6.146, 0.009, -7.26], [-1.534, 2.657, -7.261], [-3.086, 5.331, -7.26], [-3.075, 0.0, -7.122], [-4.62, -2.674, -5.359], [-6.161, 0.005, -5.355], [-3.076, 0.0, -5.274], [-4.62, 2.674, -5.36], [0.012, -0.002, -5.36], [-1.529, 2.668, -5.356], [-3.078, 5.319, -5.355], [-6.151, -3.557, -4.726], [-1.538, 4.441, -4.724], [-4.626, -0.894, -4.717], [-6.15, 1.779, -4.726], [-1.527, -0.895, -4.717], [-3.076, 1.789, -4.717], [-4.619, 4.44, -4.726], [-6.153, -3.553, -2.831], [-1.538, 4.441, -2.831], [-4.615, -0.888, -2.831], [-6.153, 1.776, -2.831], [-1.538, -0.888, -2.831], [-3.077, 1.776, -2.831], [-4.615, 4.441, -2.831], [-1.538, 0.888, -2.204], [-3.077, 3.553, -2.204], [-6.153, -1.776, -2.204], [-1.538, 6.217, -2.204], [-3.077, -1.776, -2.204], [-4.615, 0.888, -2.204], [-6.153, 3.553, -2.204], [-1.538, 0.888, -0.317], [-3.077, 3.553, -0.317], [-6.153, -1.776, -0.317], [-1.538, 6.217, -0.317], [-3.077, -1.776, -0.317], [-4.615, 0.888, -0.317], [-6.153, 3.553, -0.317], [-4.615, -2.664, 0.314], [-6.153, 0.0, 0.314], [-3.077, 0.0, 0.314], [-4.615, 2.664, 0.314], [0.0, 0.0, 0.314], [-1.538, 2.664, 0.314], [-3.077, 5.329, 0.314], [-4.615, -2.664, 2.206], [-6.153, 0.0, 2.206], [-3.077, 0.0, 2.206], [-4.615, 2.664, 2.206], [0.0, 0.0, 2.206], [-1.538, 2.664, 2.206], [-3.077, 5.329, 2.206], [-1.538, 0.888, 2.831], [-3.077, 3.553, 2.831], [-6.153, -1.776, 2.831], [-1.538, 6.217, 2.831], [-3.077, -1.776, 2.831], [-4.615, 0.888, 2.831], [-6.153, 3.553, 2.831], [-1.538, 0.884, 4.72], [-3.076, 3.554, 4.721], [-6.156, -1.778, 4.721], [-1.537, 6.214, 4.721], [-3.081, -1.776, 4.72], [-4.613, 0.89, 4.72], [-6.154, 3.552, 4.72], [-6.155, -3.555, 5.349], [-1.538, 4.439, 5.356], [-4.62, -0.886, 5.348], [-6.152, 1.775, 5.348], [-1.539, -0.896, 5.348], [-3.071, 1.778, 5.348], [-4.616, 4.441, 5.347], [-4.62, 4.438, 7.235], [-6.152, 1.775, 7.237], [-6.153, -3.559, 7.238], [-1.54, -0.902, 7.236], [-4.625, -0.882, 7.236], [-3.066, 1.779, 7.236], [-1.54, 4.437, 7.254], [-3.076, -0.002, 7.852], [-7.693, 2.656, 7.868], [-4.612, 2.662, 7.865], [-4.618, -2.663, 7.863], [-3.086, 5.312, 7.886], [-1.524, 2.661, 7.886], [-6.164, 0.009, 7.886], [-3.077, -0.002, 9.737], [-4.604, 2.662, 9.751], [-1.543, 7.975, 9.755], [-4.624, -2.655, 9.748], [-3.1, 5.294, 9.8], [-6.176, 0.024, 9.804], [-1.504, 2.656, 9.806], [-1.544, -0.875, 10.367], [-4.598, -0.896, 10.358], [-3.094, 1.76, 10.363], [-6.134, 1.821, 10.473], [-4.674, 4.426, 10.467], [-6.112, -3.6, 10.466], [-1.547, 4.434, 10.496], [-3.154, 6.048, 12.429], [-6.15, 3.564, 12.357], [-2.103, 2.276, 12.404], [-5.508, -0.263, 12.402], [-4.463, 1.839, 12.954], [-3.973, -2.106, 12.953], [-0.786, 0.301, 12.982], [-1.532, 4.467, 13.062], [-3.066, 0.018, 13.774], [-3.855, 3.93, 13.9], [-6.953, 1.391, 13.922], [-6.087, -2.656, 13.907], [-3.041, 6.271, 14.693], [-2.342, 2.211, 14.689], [-5.34, -0.499, 14.649], [-6.129, 3.562, 14.724], [-4.608, 1.734, 15.461], [-3.789, -2.201, 15.441], [-0.787, 0.47, 15.478], [-1.53, 4.443, 15.436], [-3.05, -0.003, 16.163], [-6.129, -2.664, 16.209], [-3.837, 3.955, 16.204], [-6.94, 1.333, 16.222], [-6.141, 3.549, 17.06], [-3.061, 6.198, 17.052], [-5.388, -0.459, 17.009], [-2.284, 2.227, 17.058], [-3.835, -2.215, 17.814], [-0.758, 0.423, 17.878], [-4.61, 1.768, 17.826], [-1.518, 4.436, 17.834], [-6.92, 1.316, 18.625], [-3.831, 3.983, 18.6], [-6.141, -2.684, 18.626], [-3.062, -0.008, 18.599], [-6.142, 3.52, 19.505], [-3.082, 6.216, 19.475], [-5.359, -0.452, 19.3], [-2.288, 2.207, 19.484]]}}], "notes_on_the_results": {"notes": ["the search could add or remove atoms at the chemical potentials given, as if from a reservoir, and the interface energy includes what that gained; had the two crystals been their only source, with pure elements left over, the same cells would give 2.21 J/m², or less if those elements reacted in turn"]}, "run_times": ["structure search with the learned potential PET-MAD, 6 runs (114 to 242 atoms): 467 to 1,588 s each on 16 vCPUs (AMD EPYC, Intel Xeon).", "r²SCAN relaxation in our DFT code, 4 runs (178 to 242 atoms): 85 to 506 s each on 16 vCPUs (AMD EPYC, Intel Xeon).", "r²SCAN single point in our DFT code (242 atoms): 1,286 s on 16 vCPUs (AMD EPYC).", "r²SCAN single point in our DFT code, 3 runs (178 to 232 atoms): 183 to 411 s each on 16 vCPUs (AMD EPYC, Intel Xeon)."]}